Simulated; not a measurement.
{"formula": "BaY2O4", "space_group": "Pnma", "property": "Seebeck coefficient against doping and temperature", "of": {"carriers": "electrons"}, "method": {"name": "Boltzmann equation at a constant relaxation time, on r²SCAN's bands with spin–orbit coupling", "program": "The DFT code and BoltzTraP2 26.3.1", "known_error": "In our only tests with gaps over 1 eV in r²SCAN, on three oxides and TiCoSb, whose gaps reach 2.2 eV, it fell short of all 14 measured coefficients, typically by a third. Our checks add no k-points between the lines that a note describes, so a value can occasionally be off by several times what they show, above all where many bands cross near an edge, as in a supercell."}, "notes": ["Each mass is that of one parabolic band with as many electrons and the same conductivity or Seebeck coefficient.", "The values without an axis are for grains of all orientations side by side.", "While one sign of carrier conducts, the coefficient depends on how the relaxation time changes with energy, and not on its length. The second set of values has scattering in proportion to the density of states, which in doped crystals missed measurements by more, nearly always falling short, and sometimes had the wrong sign.", "The highest power factor is sought among the dopings of 10¹⁷ to 10²¹ per cm³ that give the coefficient the carriers' own sign, and leave the Fermi level within 0.5 eV of the gap.", "Doping only moves the Fermi level in the static crystal's bands, which is crude at 10²¹ per cm³. Phonon drag and polarons are left out, and whether the crystal can be so doped or so heated isn't calculated.", "The remaining notes are on the crystal's structure and ground state.", "The gap in r²SCAN is typically 20 to 30% too narrow, by our tests."], "caution": "The crystal's structure or ground state is in some doubt; see the notes after the results.", "structure": {"cell": {"a": 10.412, "b": 3.455, "c": 12.127}, "sites": [["Ba", "4c", 0.2468, 0.25, 0.1491], ["Y", "4c", 0.0735, 0.25, 0.3889], ["Y", "4c", 0.078, 0.25, 0.8911], ["O", "4c", 0.0709, 0.25, 0.5742], ["O", "4c", 0.2906, 0.25, 0.8405], ["O", "4c", 0.384, 0.25, 0.5183], ["O", "4c", 0.4813, 0.25, 0.283]], "relaxed_in": "r²SCAN", "starting_structure": "a calculated one from the Materials Project"}, "values": {"net_doping_per_cm3": [1e+18, 1e+19, 1e+20, 1e+21], "seebeck_coefficient_microvolt_per_K": {"300 K": [-455, -261, -98, -20], "600 K": [-546, -350, -166, -43], "900 K": [-600, -402, -212, -66]}, "seebeck_coefficient_with_scattering_by_density_of_states_microvolt_per_K": {"300 K": [-408, -217, -67, -6], "600 K": [-498, -302, -124, -17], "900 K": [-549, -352, -165, -30]}, "seebeck_coefficient_by_axis_microvolt_per_K": {"a": {"300 K": [-452, -258, -97, -14], "600 K": [-540, -343, -157, -30], "900 K": [-587, -389, -197, -46]}, "b": {"300 K": [-455, -262, -98, -25], "600 K": [-548, -352, -168, -51], "900 K": [-605, -407, -218, -76]}, "c": {"300 K": [-454, -261, -97, -10], "600 K": [-547, -350, -167, -28], "900 K": [-598, -401, -210, -49]}}, "conductivity_over_relaxation_time_1e18_per_ohm_m_s": {"300 K": [0.042, 0.42, 4.1, 35], "600 K": [0.041, 0.41, 4.0, 34], "900 K": [0.04, 0.4, 3.9, 34]}, "conductivity_over_relaxation_time_by_axis_1e18_per_ohm_m_s": {"a": {"300 K": [0.024, 0.24, 2.3, 15], "600 K": [0.023, 0.23, 2.2, 14], "900 K": [0.021, 0.21, 2.0, 14]}, "b": {"300 K": [0.071, 0.71, 7.0, 66], "600 K": [0.07, 0.7, 6.9, 66], "900 K": [0.069, 0.69, 6.9, 65]}, "c": {"300 K": [0.031, 0.31, 3.0, 25], "600 K": [0.03, 0.3, 3.0, 23], "900 K": [0.03, 0.3, 2.9, 22]}}, "fermi_level_above_the_conduction_band_bottom_eV": {"300 K": [-0.07, -0.01, 0.1, 0.44], "600 K": [-0.2, -0.08, 0.08, 0.44], "900 K": [-0.35, -0.17, 0.04, 0.42]}, "conductivity_mass_in_electron_masses": {"300 K": [0.67, 0.67, 0.69, 0.8], "600 K": [0.69, 0.69, 0.7, 0.82], "900 K": [0.7, 0.71, 0.72, 0.84]}, "seebeck_mass_in_electron_masses": {"300 K": [0.74, 0.74, 0.76, 0.66], "600 K": [0.75, 0.76, 0.76, 0.72], "900 K": [0.76, 0.76, 0.77, 0.75]}, "highest_power_factor_over_relaxation_time_1e10_W_per_m_K2_s": {"300 K": 4.1, "600 K": 12, "900 K": 20}, "doping_at_that_power_factor_per_cm3": {"300 K": 6e+19, "600 K": 2e+20, "900 K": 3e+20}, "seebeck_coefficient_at_that_power_factor_microvolt_per_K": {"300 K": -129, "600 K": -132, "900 K": -142}, "gap_of_these_bands_eV": 3.86}, "ground_state": {"method": "r²SCAN", "program": "dft", "energy_above_hull_meV_per_atom": 0, "magnetic_order": "none"}, "notes_on_the_results": {"notes": ["The bands have a gap of 3.86 eV, against a gap of 3.86 eV without spin–orbit coupling.", "The sums count the calculated bands' states within 1.2 eV of the band edges, with BoltzTraP2's limit on the Fermi function's argument (fd._FD_XMAX) set to 60. For the second set, our script finds the mean squared velocity at each energy in bins of 0.005 meV, on up to eight randomly shifted k-meshes.", "BoltzTraP2 interpolated the bands from 231 k-points that symmetry leaves distinct, and misses further points near the edges by about 1 meV. The crystal's lattice planes lie up to 12.1 Å apart, so each k-point near a band edge was put on a line of 12 across the zone, at right angles to those planes. As a check, the sums were repeated with lines of half as many, and with a Fourier series that is smoother from one line to the next, each time with other random shifts. That changes the given tables of Seebeck coefficients and conductivities by 5% or less, with a coefficient's size taken as at least 86 μV/K and at most 500.", "The remaining notes are on the crystal's structure and ground state.", "Learned potentials relaxed some other structures of this formula and put them higher, and DFT didn't calculate them, so one may still be lower."]}, "run_times": {"this_property": ["r²SCAN+SOC single point with band energies, 4 runs (28 atoms, 24 k-points): from 45 s (bands at 28 k-points) to 2.6 min (bands at 135 k-points) on 16 vCPUs, summing to 5.4 min.", "BoltzTraP2, band interpolation and Boltzmann transport, 3 runs (28 atoms, 28 bands): from 16 s to 19 s (both of those: 231 irreducible k-points) on 4 vCPUs (AMD EPYC), summing to 52 s.", "Together these used 90 vCPU-minutes."]}}